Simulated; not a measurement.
{"subject": "Segregation of W in place of Cu to the coincidence interface of Al-terminated θ-CuAl2(001) with TiN(001)", "series": ["Guests in place of Cu at the coincidence interface of Al-terminated θ-CuAl2(001) with TiN(001), in which the guest changes", "W in place of Cu at the interfaces of CuAl2 (θ phase), in which the other material or the faces that meet changes"], "method": "Plane-wave PAW r²SCAN, at a cutoff of 510 eV, with no spin–orbit coupling, zero-point energy or entropy. The periodic cell has 136 sites and one guest for every 0.72 nm² of the interface, 8.5 Å from its images. Its size is fixed, and its second interface, whose atoms are held, is 15.1 Å away across the CuAl2. The learned potential PET-MAD proposed forms at the interface from 14 starts. r²SCAN relaxed 1 of those forms, mostly the likeliest to be lowest. The perfect crystal, in a cell of 96 sites, was searched likewise. Throughout, the perfect crystal included, the guest replaces one Cu atom. It may prefer another sort of site, which isn't compared here. A guest beside a vacancy wasn't tried, and a large one may lie lower there. Nor was it tried on the sites of the TiN or inside that, where it may lie lower. Relaxations ran to 0.015 eV/Å, looser than the program's default, on 5 k-points with a Gaussian smearing of 0.25 eV. Each energy is a single point on 35 k-points, at a smearing of 0.15 eV, with a search for lower electronic states, extrapolated to no smearing. In those the program solves a few k-points and interpolates to the rest, which isn't its default, and the search's trials take a coarser mesh. The other cells' meshes are about as dense. The other methods are such single points on r²SCAN's lowest structures, scaled to their own volume of CuAl2: PBEsol (480 eV, lengths × 1.0011) and RPBE (480 eV, lengths × 1.0199). Neighbours are an element's atoms up to 1.25 times as far as its nearest. A segregation energy is a form's energy less that of the guest's lowest form in the perfect crystal, so a negative one means that the interface binds it. Whether the guest would dissolve or precipitate isn't tested.", "known_errors": "In our tests on 6 cases at interfaces, twice the area moved the lowest segregation energy by 0.04 eV on average (8% of the mean size, and at most 0.11 eV), and the change in the work of separation by 0.07 eV on average (8% of the mean size, and at most 0.18 eV). Harder searches on other potentials found a form over 0.05 eV lower, in the bulk or at the interface, in none of 20 random cases, and on the faces in 4 of 20. None of those tests had a compound wire or SiO2. ", "lab_check": "Too few measurements could be compared to pass or fail our segregation energies at interfaces. Against the only one, a loosely measured enthalpy at Al's interface with Al₂O₃, r²SCAN bound the guest too weakly, by 57% of the measured size.", "clean_interface": {"method": "r²SCAN", "surface_cells_of_wire_and_partner": [1, 4], "angle_between_their_shortest_lattice_vectors_deg": 0.0, "wire_strain_percent": 0, "partner_principal_strains_percent": [0.3, 0.3], "wire_thickness_A": 15.1, "partner_thickness_A": 8.5, "wire_atoms_in_a_full_layer": 12, "wire_atoms_added_at_the_interface": 0, "wires_outer_layers": [{"atoms": 8, "spacing_from_the_partners_first_layer_A": 2.02}, {"atoms": 4, "spacing_from_the_partners_first_layer_A": 3.23}], "pairs_across_the_interface": {"Al-N": {"shortest_A": 1.96, "within_2.3_A": {"pairs_per_nm2": 11.1, "mean_A": 1.96}}, "Al-Ti": {"shortest_A": 2.92, "within_3.37_A": {"pairs_per_nm2": 44.4, "mean_A": 2.97}}, "Cu-N": {"shortest_A": 3.82}, "Cu-Ti": {"shortest_A": 3.28, "within_3.5_A": {"pairs_per_nm2": 5.6, "mean_A": 3.28}}}, "work_of_separation_J_m2": 1.68, "work_of_adhesion_against_a_perfect_face_J_m2": 1.68, "work_of_parting_one_layer_within_the_wire_J_m2": 2.53, "found_by": "learned potentials' searches over translations and the number of the wire's formula units, with the lowest forms relaxed in r²SCAN. The orientation and termination were chosen, and the interface was kept sharp."}, "in_the_perfect_crystal": [{"form": "in place of Cu", "r²SCAN": {"site_without_the_guest": {"neighbours": "2 Cu at a mean 2.40 Å and 8 Al at a mean 2.56 Å", "Voronoi_volume_A3": 12.1}, "guest_to_neighbours_A": {"Cu": [2.46, 2.47], "Al": [2.61, 2.61, 2.61, 2.61, 2.61, 2.61, 2.62, 2.62]}, "guest_Voronoi_volume_A3": 13.0, "largest_move_of_the_host_A": 0.07, "guest_Bader_charge_e": -3.6, "guest_Hirshfeld_moment_muB": 0.0}, "PBEsol": {"guest_Hirshfeld_moment_muB": 0.0}, "RPBE": {"guest_Hirshfeld_moment_muB": 0.0}}], "at_the_interface": [{"form": "in place of Cu, 2.2 Å from the plane", "such_places_per_nm2": 5.55, "r²SCAN": {"site_without_the_guest": {"neighbours": "8 Al at a mean 2.55 Å, 1 Cu at a mean 2.51 Å and 1 Ti at a mean 3.28 Å", "Voronoi_volume_A3": 13.1}, "guest_to_neighbours_A": {"Al": [2.51, 2.52, 2.52, 2.52, 2.63, 2.63, 2.63, 2.64], "Cu": [2.56], "Ti": [3.35]}, "guest_Voronoi_volume_A3": 13.6, "largest_move_of_the_host_A": 0.19, "guest_Bader_charge_e": -4.43, "guest_Hirshfeld_moment_muB": 0.0, "segregation_energy_eV": -0.9}, "PBEsol": {"guest_Hirshfeld_moment_muB": 0.0}, "RPBE": {"guest_Hirshfeld_moment_muB": 0.0}}], "lowest_form": {"segregation_energy_eV": {"r²SCAN": -0.9, "PBEsol": -0.72, "RPBE": -0.75}, "agreement": "The methods agree on the sign. In r²SCAN, PBEsol and RPBE the interface binds the guest. They span 0.18 eV, or 20% of the largest."}, "cohesion": {"method": "The cell is parted between its two materials by 13 Å of vacuum, with a dipole correction, and relaxed. The change in the work of separation is the guest's energy on the faces less that in its lowest form at the interface (Rice and Wang's measure), so a positive one strengthens it and a negative one embrittles it. This is ideal brittle parting, with no plasticity, and it matters only as far as the guest gathers there. r²SCAN relaxed 3 of the potential's forms on the faces. The two materials stay joined at the cell's second interface.", "lab_check": "This sort missed its lab check, of the sign of a guest's effect on adhesion. With the guest in the lowest form that counted on either face, r²SCAN (in some cases r²SCAN+rVV10) had the right sign in 12 of 13 cases where it lowers a measured adhesion, and in 6 of 11 where it raises one (3 of 11 before we found values on oxides' faces unsound, and stopped counting them). With the guest kept on the wire's face those were 9 of 13 and 9 of 11. Most of the measurements are loose, and a bare face can be far more reactive than a real one.", "doubts": ["Some of these results are doubtful; see the notes after them."], "with_the_guest_on_the_face_of_the_wire": {"form": "in place of Cu, 0.8 Å beneath the outermost plane of the face of CuAl2", "r²SCAN": {"site_without_the_guest": {"neighbours": "8 Al at a mean 2.54 Å and 1 Cu at a mean 2.46 Å", "Voronoi_volume_A3": 13.7}, "guest_off_that_site_A": 0.39, "guest_to_neighbours_A": {"Al": [2.59, 2.6, 2.6, 2.61, 2.62, 2.68, 2.72, 2.83, 2.89], "Cu": [2.67]}, "guest_Voronoi_volume_A3": 16.1, "largest_move_of_the_host_A": 0.95, "guest_Bader_charge_e": -3.55, "guest_Hirshfeld_moment_muB": 0.0, "change_in_work_function_eV": 0.16, "segregation_energy_eV": -0.35}, "PBEsol": {"guest_Hirshfeld_moment_muB": 0.0}, "RPBE": {"guest_Hirshfeld_moment_muB": 0.0}, "change_in_work_of_separation_eV_per_guest": {"r²SCAN": 0.55, "PBEsol": 0.58, "RPBE": 0.6}, "at_this_coverage": {"r²SCAN": {"J_m2": 0.12, "percent_of_the_clean_work": 7.3}}, "agreement": "The methods agree on the sign. In r²SCAN, PBEsol and RPBE it raises the work of separation of the interface. They span 0.05 eV, or 8% of the largest."}, "with_the_guest_on_the_face_of_the_other_material": {"form": "1.7 Å beyond the outermost plane of the face of TiN, with one Cu site left empty on the other face", "r²SCAN": {"site_without_the_guest": {"neighbours": "8 Al at a mean 2.54 Å and 1 Cu at a mean 2.46 Å", "Voronoi_volume_A3": 13.7}, "guest_to_neighbours_A": {"N": [1.88]}, "largest_move_of_the_host_A": 0.32, "guest_Bader_charge_e": -0.16, "guest_Hirshfeld_moment_muB": 1.23, "change_in_work_function_eV": 0.0, "segregation_energy_eV": 4.34}, "PBEsol": {"guest_Hirshfeld_moment_muB": 0.0}, "RPBE": {"guest_Hirshfeld_moment_muB": 0.84}, "change_in_work_of_separation_eV_per_guest": {"r²SCAN": 5.24, "PBEsol": 5.35, "RPBE": 4.98}, "at_this_coverage": {"r²SCAN": {"J_m2": 1.17, "percent_of_the_clean_work": 69.4}}, "agreement": "The methods agree on the sign. In r²SCAN, PBEsol and RPBE it raises the work of this parting, which isn't the easiest. They span 0.37 eV, or 7% of the largest."}, "notes_on_the_results": {"doubts": ["A form that counts on the faces moves three or more of the host's atoms by over 0.6 Å in this narrow cell, so its energy may depend on the coverage. "]}}, "structure": {"about": "The lowest form at the interface, relaxed in r²SCAN, in Å, from the guest outwards. The interface is normal to z.", "cell": [[6.001, 6.001, 0.0], [-6.001, 6.001, 0.0], [0.0, 0.0, 23.593]], "atoms": "W 0.00 0.00 0.00; Al 1.51 -1.48 1.36; Al -1.49 -1.50 1.36; Al 1.48 1.52 1.36; Al -1.51 1.48 1.36; Cu 0.00 0.00 -2.56; Al 2.06 0.95 -1.34; Al 0.96 -2.06 -1.34; Al -2.06 -0.95 -1.34; Al -0.95 2.06 -1.34; Ti 0.00 0.00 3.35; N 1.50 -1.50 3.33; N -1.50 -1.50 3.33; N 1.50 1.51 3.33; N -1.50 1.50 3.33; Cu -3.00 -3.00 0.13; Cu -3.00 3.00 0.13; Al -0.99 -3.99 -1.30; Al -3.99 1.00 -1.29; Al 1.00 3.99 -1.29; Al 4.00 -1.00 -1.29; Al -0.96 -2.06 -3.70; Al -2.07 0.97 -3.70; Al 2.07 -0.97 -3.70; Al 0.97 2.07 -3.70; Ti 0.00 -3.03 3.43; Ti 3.03 0.00 3.43; Ti -3.03 0.01 3.43; Ti 0.00 3.03 3.43; Al 1.46 -4.45 1.35; Cu -3.00 -3.00 -2.40; Cu 3.00 -3.00 -2.40; Al 4.46 1.47 1.35; Al -4.46 -1.46 1.35; Al -1.47 4.46 1.35; Cu 0.00 0.00 -4.90; Al -3.93 -0.95 -3.62; Ti 3.00 -3.00 3.39; Al 3.93 0.95 -3.62; Ti -3.00 -3.00 3.39; Al 0.95 -3.94 -3.63; Al -0.95 3.94 -3.63; N 0.00 0.00 5.45; N 1.50 -4.50 3.33; N -1.50 -4.50 3.33; N -4.50 -1.49 3.33; N 4.50 -1.50 3.33; Ti 1.48 -1.48 5.45; Ti -1.48 1.49 5.45; Ti -1.49 -1.48 5.45; Ti 1.49 1.49 5.45; Cu 6.00 0.00 0.12; N 0.00 -3.00 5.46; N -3.00 0.00 5.46; N 3.00 0.00 5.46; N 0.00 3.00 5.46; Cu -3.00 -3.00 -4.85; Cu 3.00 -3.00 -4.85; Cu -6.00 0.00 -2.41; Al -2.04 -0.97 -6.09; Al -0.97 2.04 -6.09; Al 0.98 -2.04 -6.09; Al 2.04 0.98 -6.09; Ti 0.00 -6.00 3.41; N -3.00 -3.00 5.45; N 3.00 -3.00 5.45; Ti -1.50 -4.49 5.45; Ti -4.49 -1.50 5.45; Ti 1.51 -4.50 5.45; Ti -1.50 4.50 5.45; Cu 0.01 0.00 -7.25; Al -3.94 0.97 -6.02; Al -0.96 -3.95 -6.03; Al 0.97 3.95 -6.03; Al 3.95 -0.97 -6.02; Ti 0.01 0.00 7.57; Cu -6.00 0.00 -4.80; N -1.50 -1.50 7.60; N 1.50 -1.50 7.60; N -1.50 1.50 7.60; N 1.51 1.50 7.60; N 0.00 -6.00 5.47; Ti -3.00 0.00 7.56; Ti 0.00 3.01 7.56; Ti 0.01 -3.01 7.56; Ti 3.01 0.00 7.56; Cu -2.99 -3.00 -7.25; Cu -3.00 3.00 -7.25; Ti -2.99 -3.00 7.58; Ti 3.00 -3.00 7.58; Al -0.95 -2.05 -8.46; Al -2.05 0.96 -8.46; Al 0.96 2.05 -8.45; Al 2.05 -0.96 -8.46; N -1.50 -4.50 7.60; N -4.50 1.50 7.60; N -4.50 -1.50 7.60; N 4.50 -1.50 7.60; Al -3.95 -0.95 -8.43; Al 3.96 0.96 -8.43; Al -0.95 3.96 -8.43; Cu -6.00 0.00 -7.19; Al 0.96 -3.95 -8.43; Cu 0.00 0.00 -9.63; N 0.01 0.00 9.66; Ti 0.00 -6.00 7.58; Ti -1.50 -1.49 9.67; Ti -1.49 1.51 9.67; Ti 1.50 -1.51 9.67; Ti 1.51 1.49 9.67; N -2.99 0.00 9.64; N 0.01 -3.00 9.64; N 0.01 3.00 9.64; N 3.01 0.00 9.64; Cu -3.00 -3.00 -9.63; Cu -3.00 3.00 -9.64; N -2.99 -3.00 9.66; N -2.99 3.00 9.66; Ti -1.49 -4.49 9.67; Ti -4.49 1.49 9.67; Ti 1.50 4.49 9.67; Ti 4.50 -1.49 9.67; Al -2.00 -0.99 -10.82; Al -0.99 2.01 -10.82; Al 1.00 -2.00 -10.82; Al 2.01 1.00 -10.82; Cu -6.00 0.00 -9.59; N -6.00 0.00 9.66; Cu 0.01 0.00 11.57; Al -3.99 1.00 -10.82; Al -0.99 -3.99 -10.82; Al 1.00 4.00 -10.82; Al 4.00 -0.99 -10.82; Cu -2.99 -3.00 11.57; Cu -2.99 3.00 11.57; Cu -6.00 0.00 11.57"}, "run_times": ["relaxations with the learned potential PET-MAD, which propose the guest's sites, 3 runs (96 to 136 atoms): 73 to 210 s each on 16 vCPUs (AMD EPYC, Intel Xeon).", "r²SCAN relaxation, 8 runs (96 to 136 atoms): 94 to 672 s each on 8 vCPUs (AMD EPYC, AMD EPYC 9755, Intel Xeon).", "r²SCAN single point, with a search for lower electronic states, in the DFT code (96 atoms): 359 s on 8 vCPUs (AMD EPYC).", "r²SCAN single point, with a search for lower electronic states, in the DFT code, 2 runs (96 to 136 atoms): 302 to 794 s each on 16 vCPUs (AMD EPYC, Intel Xeon).", "PBEsol stresses of the perfect crystal, for its lattice, in the DFT code (6 atoms): 51 s on 16 vCPUs (AMD EPYC).", "PBEsol single point, with a search for lower electronic states, in the DFT code, 2 runs (96 atoms): 186 to 622 s each on 8 vCPUs (Intel Xeon).", "RPBE stresses of the perfect crystal, for its lattice, in the DFT code (6 atoms): 49 s on 16 vCPUs (AMD EPYC).", "RPBE single point, with a search for lower electronic states, in the DFT code, 2 runs (96 atoms): 187 to 235 s each on 8 vCPUs (AMD EPYC).", "r²SCAN single point, with a search for lower electronic states, in the DFT code, 4 runs (136 atoms): 33 to 53 s each on one H100.", "PBEsol single point, with a search for lower electronic states, in the DFT code, 4 runs (136 atoms): 29 to 44 s each on one H100.", "PBEsol single point, with a search for lower electronic states, in the DFT code (136 atoms): 371 s on 16 vCPUs (AMD EPYC).", "RPBE single point, with a search for lower electronic states, in the DFT code, 4 runs (136 atoms): 28 to 35 s each on one H100.", "RPBE single point, with a search for lower electronic states, in the DFT code (136 atoms): 401 s on 16 vCPUs (AMD EPYC).", "r²SCAN relaxation, 3 runs (136 atoms): 23 to 31 s each on one H100.", "r²SCAN single point, with a search for lower electronic states, in the DFT code (136 atoms): 48 s on one H200.", "PBEsol single point, with a search for lower electronic states, in the DFT code (136 atoms): 27 s on one H200.", "RPBE single point, with a search for lower electronic states, in the DFT code (136 atoms): 24 s on one H200."]}